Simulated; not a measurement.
{"formula": "Li2MnV(PO4)2F2", "space_group": "P-1", "property": "magnetic ground state among collinear orders", "method": {"name": "r²SCAN+U (U = 1.7 eV on Mn and 1 eV on V)", "program": "dft", "known_error": "On oxides and halides with a U in our tests, it told rightly whether a magnet has a net moment or is an antiferromagnet in 158 of 184, missed measured ordered moments by 0.3 μB on average, and gave an order to 10 of 11 that really have none. Its competing phases and elements may have used any of our builds. Put on one zero, their energies agreed within 0.13 meV per atom in nine of ten, but about one magnetic run in fifty ended in another state."}, "notes": ["The moments are spins alone, and a site's is that within a sphere whose radius is about 0.4 of its atom's shortest bond.", "In our tests on oxides, the gap in r²SCAN with a U missed measured ones by 0.5 eV on average, and was about as often too wide as too narrow."], "caution": "Some of these results are doubtful; see the notes after them.", "structure": {"cell": {"a": 5.18, "b": 5.229, "c": 7.31, "alpha": 109.87, "beta": 104.66, "gamma": 98.18}, "sites": [["Li", "2i", 0.4147, 0.0679, 0.6843], ["Mn", "1a", 0, 0, 0], ["V", "1h", 0.5, 0.5, 0.5], ["P", "2i", 0.0484, 0.3718, 0.7361], ["O", "2i", 0.1334, 0.6748, 0.8925], ["O", "2i", 0.1432, 0.1699, 0.838], ["O", "2i", 0.2077, 0.336, 0.5814], ["O", "2i", 0.2647, 0.7274, 0.3794], ["F", "2i", 0.3875, 0.1761, 0.2457]], "relaxed_in": "r²SCAN+U (U = 1.7 eV on Mn and 1 eV on V)", "starting_structure": "a calculated one from the Materials Project"}, "values": {"magnetic_order": "antiferromagnetic", "kind_of_order_is_decided_in_this_method": true, "net_moment_μB_per_formula_unit": 0.0, "site_moments_μB": {"Mn": [3.39, -3.39], "V": [1.5, -1.5], "F": [0.03, -0.03]}, "list_of_orders": [{"order": "the ground state's order (spins opposed in all of the Mn–V pairs at 3.70 Å, none of the Mn–Mn pairs at 5.18 Å and all at 5.23 Å)", "energy_meV_per_magnetic_atom": -2.9}, {"order": "spins opposed in all of the Mn–V pairs at 3.70 Å, all of the Mn–Mn pairs at 5.18 Å and none at 5.23 Å", "energy_meV_per_magnetic_atom": -2.4}, {"order": "parallel spins", "energy_meV_per_magnetic_atom": 0}, {"order": "Mn opposed to V (spins opposed in all of the Mn–V pairs at 3.70 Å, none of the Mn–Mn pairs at 5.18 Å and none at 5.23 Å)", "energy_meV_per_magnetic_atom": 3.9}]}, "ground_state": {"method": "r²SCAN+U", "program": "dft", "energy_above_hull_meV_per_atom": 8}, "notes_on_the_results": {"notes": ["By their coarse meshes of k-points, the list's energies can be several meV off.", "Spins are opposed in all of the Mn–V pairs at 3.70 Å and in none of the Mn–Mn pairs at 5.18 Å. The spins form alternating (011) layers, 3.3 Å apart.", "This is the lowest state found from 13 collinear starts. The list's distances and energies, per Mn or V atom, are from rougher runs with fewer k-points, on the structure relaxed from parallel spins. With the two compared states relaxed and with the full k-points, this state lies 3.1 meV per Mn or V atom below parallel spins. The list leaves out further states, from +1.2 up.", "The electrons with a U may settle in several states, and this is the lowest that a search found in this cell."]}}